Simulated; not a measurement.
{"formula": "Tm2Fe3Si5", "space_group": "P4/mnc", "property": "a calculation that gave no result", "of": {"calculation": "small strains"}, "method": {"name": "small strains, for the crystal as relaxed in r²SCAN", "program": "Our DFT code for the ground state"}, "notes": ["The remaining notes are on the crystal's structure and ground state.", "Tm is calculated as trivalent, with its 4f electrons held in the core, so their moment and levels are left out. Its PAW file is pslibrary's, regenerated with an added f projector that was set by agreement with VASP.", "r²SCAN can give a metal moments that are too large, or that the real one lacks, and can choose the wrong order."], "caution": "The crystal's structure or ground state is in some doubt; see the notes after the results.", "structure": {"cell": {"a": 10.24, "c": 5.414}, "sites": [["Tm", "8h", 0.0687, 0.2373, 0], ["Fe", "4d", 0, 0.5, 0.25], ["Fe", "8h", 0.3549, 0.6241, 0], ["Si", "4e", 0, 0, 0.2668], ["Si", "8g", 0.1779, 0.6779, 0.25], ["Si", "8h", 0.1794, 0.4784, 0]], "relaxed_in": "r²SCAN", "starting_structure": "a calculated one from the Materials Project"}, "ground_state": {"method": "r²SCAN", "program": "our DFT code", "energy_above_hull_meV_per_atom": 0, "magnetic_order_without_4f_moments": "antiferromagnetic", "kind_of_order_is_decided_in_this_method": false}, "notes_on_the_results": {"notes": ["A strained cell's electrons did not reach self-consistency.", "The remaining notes are on the crystal's structure and ground state.", "The magnetic order is undecided, since the lowest states are too close to rank with confidence.", "In its magnetic order, a distortion shifts atoms by up to 0.02 Å, which is averaged out in the structure that is given."]}, "run_times": {"this_calculation": ["Our DFT code, r²SCAN relaxation in a fixed cell for the elastic constants, 3 runs (40 atoms, 250 k-points, spin-polarised, 6 steps): 99 min to 3.3 h each on 16 vCPUs, summing to 7.5 h.", "Our DFT code, r²SCAN relaxation in a fixed cell for the elastic constants, 6 runs (40 atoms, 250 k-points, spin-polarised): from 2.5 min (4 steps) to 8.1 min (6 steps) on 16 vCPUs, summing to 32 min.", "Our DFT code, r²SCAN relaxation in a fixed cell for the elastic constants, with its SCF unconverged, 4 runs (40 atoms, 250 k-points, spin-polarised, 1 step): 2.4 to 5.6 h each on 16 vCPUs (Intel Xeon), summing to 15 h.", "Together these used 373 vCPU-hours."]}}